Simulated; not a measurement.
{"formula": "NaTiS2", "space_group": "R-3m", "property": "magnetocrystalline anisotropy and orbital moments", "method": {"name": "r²SCAN with spin–orbit coupling, in the projected form, by second variation, summed by tetrahedra", "program": "dft", "known_error": "On 20 ferromagnetic metals in our tests, given their measured structures and orders, it had the measured easy direction for 16 and the anisotropy constant within a factor of two for 10, but another order can reverse its sign. r²SCAN has no unique form for spins that can tilt. On 60 random magnets with small cells, in the DFT code but with smearing, older PAW data and coarser k-meshes, the spin–orbit part in its multicollinear form, which we trust less, differed from the projected form's by a median of 21%, and had the other sign for 6. In the projected form, second variation came within 10% of self-consistent runs for 56 of the 58 of those that had both."}, "notes": ["The anisotropy is for 0 K, and includes the dipolar energy. We haven't tested the orbital moments against measurements.", "The remaining notes are on the crystal's structure and ground state.", "Without a U, r²SCAN can turn an insulating sulfide or selenide with moments into a metal, as r²SCAN did GaV₄S₈ in our tests, though most such metals had no gap in HSE06 either.", "r²SCAN can give a metal moments that are too large, or that the real one lacks, and can choose the wrong order."], "caution": "The crystal's structure or ground state is in some doubt; see the notes after the results.", "values": {"anisotropy_constant_MJ_per_m3": -0.027, "anisotropy_energy_meV_per_magnetic_atom": -0.012, "easy_plane_at_right_angles_to": "c", "direction_is_clear_of_the_k_point_error": true, "orbital_moments_μB": {"spins along c": {"Ti": -0.015}, "spins along a": {"Ti": -0.018}}}, "structure": {"cell": {"a": 3.587, "c": 19.765}, "sites": [["Na", "3a", 0, 0, 0], ["Ti", "3b", 0, 0, 0.5], ["S", "6c", 0, 0, 0.2374]], "relaxed_in": "r²SCAN", "starting_structure": "a calculated one from the Materials Project"}, "ground_state": {"method": "r²SCAN", "program": "dft", "energy_above_hull_meV_per_atom": 0, "magnetic_order": "antiferromagnetic", "kind_of_order_is_decided_in_this_method": false}, "notes_on_the_results": {"notes": ["In the calculated order, spins are parallel out to 6.21 Å, and opposed in all of the Ti–Ti pairs at 6.91 Å and in none at 7.17 Å. The real crystal's pattern can be another.", "Spin–orbit coupling is added to the collinear state by second variation. In r²SCAN the spin moments within atomic spheres are Ti ±0.77 μB.", "The spins lie in the plane at right angles to c. Along c they cost 0.0122 meV per magnetic atom more, so K = −0.0266 MJ/m³, to within about 0.0006 from the k-points and how they are summed.", "In meV per magnetic atom, the energy along a less that along c is made of −0.0043 from spin–orbit coupling in second variation with smearing, +0.0006 from removing the smearing and −0.0085 from the dipolar fields between the atoms (without a sample's shape). Half the change in each element's spin–orbit energy is Na +0.0001, Ti −0.0051, S +0.0007. That splits what two elements cause together equally between them, and would add up to the first part if second order were exact.", "Orbital moments are means over a site's atoms, projected on orthogonalised (Löwdin) atomic orbitals, in second variation, and positive where parallel to the atom's spin.", "The dipolar part is summed over the spin density of the run without spin–orbit coupling. It leaves out each atom's field on itself, taking an atom to be all the points that lie nearest to it. With touching spheres as the atoms, it would be −0.0080 meV per magnetic atom, in place of −0.0085.", "In its projected form, r²SCAN sees the spin density only along the direction that is being tested, so a tilt of the spins away from that direction has no exchange field.", "The finest k-mesh has 2,312 points. The directions' energies are summed on it by tetrahedra, which have no smearing but converge more slowly with the k-mesh. The density, the spin and orbital moments and the elements' shares have a Gaussian smearing of 0.1 eV. The PAW data and the cutoff, of 396 eV, are the defaults of the DFT code.", "The remaining notes are on the crystal's structure and ground state.", "The magnetic order is undecided, since the lowest states are too close to rank with confidence.", "The Ti ions lie on a symmetry axis and, by a rough count from the net moment, may have their d level partly filled, and no run started from a Jahn–Teller distortion that alternates from ion to ion. So r²SCAN could have missed a gap that needs such a distortion, or an order of the orbitals or charges."]}, "run_times": {"this_property": ["r²SCAN single point (8 atoms, 289 k-points, spin-polarised): 23 s on 4 vCPUs (Intel Xeon).", "NumPy and SciPy, dipolar sum over the spin density: 4 s on 4 vCPUs (Intel Xeon).", "r²SCAN single point with force-theorem magnetic anisotropy, continued from the converged state, 2 runs (8 atoms, 289 k-points, spin-polarised): 54 s and 2.4 min (2,312-point k-mesh for the non-self-consistent bands) on 4 vCPUs (Intel Xeon).", "Together these used 15 vCPU-minutes."]}}